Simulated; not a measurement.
{"formula": "La2CuTiO6", "space_group": "P2_1/c", "property": "band gap and magnetic moments under pressure", "method": {"name": "r²SCAN, from cells of slightly less and more volume with the shape and atoms relaxed, at 0 K", "program": "dft", "known_error": "In our tests of r²SCAN on nine mostly stiff crystals without moments, the gap's dE/d ln V was on average 1.0 eV from the measured one and its dE/dP 7 meV per GPa, though a soft crystal's error per GPa can be many times that, and those tests say nothing of a magnet's slopes."}, "notes": ["The remaining notes are on the crystal's structure and ground state.", "r²SCAN can choose the wrong magnetic order, or give one to a crystal that really has none."], "caution": "Some of these results are doubtful; see the notes after them.", "structure": {"cell": {"a": 5.614, "b": 5.741, "c": 9.453, "beta": 126.06}, "sites": [["La", "4e", 0.257, 0.0464, 0.7497], ["Cu", "2a", 0, 0, 0], ["Ti", "2d", 0.5, 0, 0.5], ["O", "4e", 0.1703, 0.0212, 0.2482], ["O", "4e", 0.262, 0.6917, 0.0413], ["O", "4e", 0.3492, 0.2199, 0.0423]], "relaxed_in": "r²SCAN", "starting_structure": "a calculated one from the Materials Project"}, "values": {"gap_slope_with_pressure_meV_per_GPa": -12.7, "gap_slope_with_log_volume_eV": 1.91, "least_direct_gap_slope_with_log_volume_eV": 1.83, "log_moment_slope_with_log_volume": 0.05, "hydrostatic_bulk_modulus_GPa": 151}, "ground_state": {"method": "r²SCAN", "program": "dft", "energy_above_hull_meV_per_atom": 29, "band_gap_eV": 0.53, "magnetic_order": "antiferromagnetic"}, "notes_on_the_results": {"notes": ["With 2% less and more volume (steps of 0.02 in ln V), and the shape and atoms relaxed, in the same magnetic order, the pressure changes by +3.16 and −2.86 GPa, which is a bulk modulus of 151 GPa. Each 1% of volume changes a by 0.20%, b by 0.60% and c by 0.21%, and the angles too.", "The r²SCAN gap changes by −40 meV when squeezed and by +37 meV when stretched, so dE/d ln V is 1.91 eV and dE/dP is −12.7 meV per GPa.", "The least direct gap changes by −39 meV when squeezed and by +35 meV when stretched, so its dE/d ln V is 1.83 eV and its dE/dP is −12.2 meV per GPa.", "The integral of the spin density's size, which is 0.11 μB per atom, changes by −0.09% when squeezed and by +0.12% when stretched, so d ln m/d ln V is 0.05.", "In this method a strain lowers the structure's energy, so it is mechanically unstable, and these results are for it with its symmetry kept.", "The remaining notes are on the crystal's structure and ground state.", "In rougher runs, whose k-points may differ, another magnetic order lies only 0.2 meV per Cu above the one that is given, and has a gap in r²SCAN that is about 0.3 eV wider.", "Without a U, the gap in r²SCAN of a compound with moments on an open d shell can be several times too narrow."]}, "run_times": {"this_property": ["r²SCAN relaxation in a fixed cell, 7 runs (40 atoms, 80 k-points, spin-polarised): from 67 s (2 steps) to 2.1 min (5 steps) on 16 vCPUs, summing to 12 min.", "r²SCAN single point with band energies, 3 runs (40 atoms, 80 k-points, spin-polarised): from 61 s (bands at 34 k-points) to 74 s (bands at 47 k-points) on 16 vCPUs (AMD EPYC), summing to 3.4 min.", "Together these used 4.1 vCPU-hours."]}}